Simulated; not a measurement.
{"formula": "Ag2HgF5", "space_group": "C2/c", "property": "magnetic ground state among collinear orders", "method": {"name": "r²SCAN", "program": "dft", "known_error": "On oxides and halides that come out as metals without a U in our tests, it told rightly whether a magnet has a net moment or is an antiferromagnet in 25 of 44, and gave moments to 32 of 38 that have no magnetic order. Its competing phases and elements may have used any of our builds. Put on one zero, their energies agreed within 0.13 meV per atom in nine of ten, but about one magnetic run in fifty ended in another state."}, "notes": ["The moments are spins alone, and a site's is that within a sphere whose radius is about 0.4 of its atom's shortest bond.", "A label such as F2 counts that element's sites, in the structure's order.", "The values with spin–orbit coupling rest on a further run, with no atom moved and the spins started along c. All the others leave it out.", "Without a U, r²SCAN can turn an insulating oxide or halide with moments into a metal.", "r²SCAN can give a metal moments that are too large, or that the real one lacks, and can choose the wrong order."], "caution": "Some of these results are doubtful; see the notes after them.", "structure": {"cell": {"a": 14.629, "b": 5.566, "c": 5.918, "beta": 91.8}, "sites": [["Ag", "8f", 0.0729, 0.238, 0.5474], ["Hg", "4c", 0.25, 0.25, 0], ["F", "4e", 0, 0.0528, 0.25], ["F", "8f", 0.1067, 0.4421, 0.8519], ["F", "8f", 0.1905, 0.0428, 0.3171]], "relaxed_in": "r²SCAN", "starting_structure": "a calculated one from the Alexandria database"}, "values": {"magnetic_order": "antiferromagnetic", "kind_of_order_is_decided_in_this_method": false, "net_moment_μB_per_formula_unit": 0.0, "site_moments_μB": {"Ag": [0.29, -0.29], "F2": [0.11, -0.11]}, "with_spin_orbit": {"sizes_of_spin_moments_μB": {"Ag": 0.29}}, "without_it_on_the_same_k_points": {"sizes_of_spin_moments_μB": {"Ag": 0.29}}, "list_of_orders": [{"order": "the ground state's order (spins opposed in all of the Ag–Ag pairs at 3.25 Å, none at 3.45 Å and half at 5.22 Å)", "energy_meV_per_magnetic_atom": -0.1}, {"order": "parallel spins", "energy_meV_per_magnetic_atom": 0}, {"order": "spins opposed in none of the Ag–Ag pairs at 3.25 Å, none at 3.45 Å and all at 5.22 Å", "energy_meV_per_magnetic_atom": 0.1}, {"order": "spins opposed in all of the Ag–Ag pairs at 3.25 Å, all at 3.45 Å and none at 5.22 Å", "energy_meV_per_magnetic_atom": 5.9}]}, "ground_state": {"method": "r²SCAN", "program": "dft", "energy_above_hull_meV_per_atom": 29}, "notes_on_the_results": {"notes": ["By their coarse meshes of k-points, the list's energies can be several meV off.", "The magnetic order is undecided, since the lowest states are too close to rank with confidence. One of them has a net moment of 1.0 μB per formula unit, and the values are for another. Spins are opposed in all of the Ag–Ag pairs at 3.26 Å and in none at 3.44 Å. The pairs that F bridges at over 140° are Ag–F–Ag at 4.15 Å (144°), all parallel.", "This is the lowest state found from 12 collinear starts. The list's distances and energies, per Ag, are from rougher runs with fewer k-points, on the structure relaxed from parallel spins. With the two compared states relaxed and with the full k-points, this state lies 0.4 meV per Ag below parallel spins. The list leaves out further states, from +6.4 up."]}}